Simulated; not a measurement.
{"formula": "AgHg2AlTe4", "space_group": "I-42m", "property": "Seebeck coefficient against doping and temperature", "of": {"carriers": "electrons"}, "method": {"name": "Boltzmann equation at a constant relaxation time, on r²SCAN's bands with spin–orbit coupling and without rVV10", "program": "The DFT code and BoltzTraP2 26.3.1", "known_error": "In our tests on 18 doped crystals with gaps under 1 eV in r²SCAN, it missed 76 measured coefficients by 24 μV/K in the median, and nine in ten by under 100."}, "notes": ["BoltzTraP2 interpolated the bands from 134 k-points that symmetry leaves distinct, and misses further points near the edges by about 1 meV.", "The undoped values hang on the gap, and the coefficient above all on the assumption that electrons and holes have the same relaxation time. At 300 K they hold only for a perfect crystal, since a real one's defects can outnumber so few carriers.", "Each mass is that of one parabolic band with as many electrons and the same conductivity or Seebeck coefficient. Those are of the electrons alone, and count the undoped crystal's own among them.", "The values without an axis are for grains of all orientations side by side.", "While one sign of carrier conducts, the coefficient depends on how the relaxation time changes with energy, and not on its length. The second set of values has scattering in proportion to the density of states, which in doped crystals missed measurements by more, nearly always falling short, and sometimes had the wrong sign.", "Doping only moves the Fermi level in the static crystal's bands, which is crude at 10²¹ per cm³. Phonon drag and polarons are left out, and whether the crystal can be so doped or so heated isn't calculated.", "The remaining notes are on the crystal's structure and ground state.", "The ground state's two gaps alone don't show whether spin–orbit coupling has inverted the bands.", "r²SCAN+rVV10 puts Cu's and Ag's filled d levels too high, so such a compound's gap is typically 0.6 to 1.1 eV too narrow, and can close.", "With spin–orbit coupling a gap in r²SCAN+rVV10 is usually too narrow, unless the bands are inverted, so it needn't be nearer the real one than the gap without."], "caution": "Some of these results are doubtful; see the notes after them.", "values": {"net_doping_per_cm3": [1e+18, 1e+19, 1e+20, 1e+21], "seebeck_coefficient_microvolt_per_K": {"300 K": [-138, -47, null, null], "600 K": [-221, -102, null, null], "900 K": [-186, -160, -108, null]}, "seebeck_coefficient_with_scattering_by_density_of_states_microvolt_per_K": {"300 K": [-79, -7, null, null], "600 K": [-148, -23, null, null], "900 K": [-148, -51, 14, null]}, "seebeck_coefficient_by_axis_microvolt_per_K": {"a": {"300 K": [-138, -48, null, null], "600 K": [-221, -101, null, null], "900 K": [-191, -160, -109, null]}, "c": {"300 K": [-138, -47, null, null], "600 K": [-219, -102, null, null], "900 K": [-176, -161, -105, null]}}, "conductivity_over_relaxation_time_1e18_per_ohm_m_s": {"300 K": [0.42, 2.7, null, null], "600 K": [0.37, 2.5, null, null], "900 K": [0.65, 2.3, 14, null]}, "conductivity_over_relaxation_time_by_axis_1e18_per_ohm_m_s": {"a": {"300 K": [0.44, 2.8, null, null], "600 K": [0.38, 2.6, null, null], "900 K": [0.67, 2.4, 14, null]}, "c": {"300 K": [0.39, 2.5, null, null], "600 K": [0.34, 2.3, null, null], "900 K": [0.61, 2.1, 13, null]}}, "undoped_seebeck_coefficient_microvolt_per_K": {"300 K": -474, "600 K": -228, "900 K": -161}, "undoped_seebeck_coefficient_with_scattering_by_density_of_states_microvolt_per_K": {"300 K": -548, "600 K": -259, "900 K": -169}, "undoped_seebeck_coefficient_by_axis_microvolt_per_K": {"a": {"300 K": -484, "600 K": -235, "900 K": -168}, "c": {"300 K": -453, "600 K": -212, "900 K": -145}}, "undoped_conductivity_over_relaxation_time_1e18_per_ohm_m_s": {"300 K": 0.0014, "600 K": 0.1, "900 K": 0.53}, "undoped_conductivity_over_relaxation_time_by_axis_1e18_per_ohm_m_s": {"a": {"300 K": 0.0014, "600 K": 0.11, "900 K": 0.54}, "c": {"300 K": 0.0013, "600 K": 0.099, "900 K": 0.5}}, "undoped_carriers_of_each_sign_per_cm3": {"300 K": 2600000000000000.0, "600 K": 2.5e+17, "900 K": 1.6e+18}, "fermi_level_above_the_conduction_band_bottom_eV": {"300 K": [0.06, 0.23, null, null], "600 K": [0.01, 0.21, null, null], "900 K": [0.01, 0.17, 0.49, null]}, "conductivity_mass_in_electron_masses": {"300 K": [0.067, 0.1, null, null], "600 K": [0.08, 0.11, null, null], "900 K": [0.1, 0.12, 0.2, null]}, "seebeck_mass_in_electron_masses": {"300 K": [0.054, 0.074, null, null], "600 K": [0.062, 0.085, null, null], "900 K": [0.083, 0.11, 0.28, null]}, "highest_power_factor_over_relaxation_time_1e10_W_per_m_K2_s": {"300 K": 2.4, "600 K": 8.3, "900 K": 16}, "doping_at_that_power_factor_per_cm3": {"300 K": 8e+19, "600 K": 9e+19, "900 K": 1e+20}, "seebeck_coefficient_at_that_power_factor_microvolt_per_K": {"300 K": -45, "600 K": -79, "900 K": -107}, "with_a_coefficient_of_at_least_100_microvolt_per_K": {"highest_power_factor_over_relaxation_time_1e10_W_per_m_K2_s": {"300 K": 0.8, "600 K": 2.6}, "doping_at_that_power_factor_per_cm3": {"300 K": 1e+18, "600 K": 1e+19}, "seebeck_coefficient_at_that_power_factor_microvolt_per_K": {"300 K": -131, "600 K": -100}}, "gap_of_these_bands_eV": 0.35}, "structure": {"cell": {"a": 6.433, "c": 12.531}, "sites": [["Ag", "2a", 0, 0, 0], ["Hg", "4d", 0, 0.5, 0.25], ["Al", "2b", 0, 0, 0.5], ["Te", "8i", 0.2401, 0.2401, 0.3834]], "relaxed_in": "r²SCAN+rVV10", "starting_structure": "a calculated one from the Alexandria database"}, "ground_state": {"method": "r²SCAN+rVV10", "program": "dft", "energy_above_hull_meV_per_atom": 2, "magnetic_order": "none"}, "notes_on_the_results": {"notes": ["The undoped crystal's own electrons and holes change the coefficient by 10 μV/K or more up to 10¹⁸ per cm³ at 600 K and up to 10¹⁸ at 900 K, and the second set's often at heavier doping and lower temperature too. Those values hang on the gap, and on giving electrons and holes the same relaxation time. r²SCAN usually makes a gap too narrow. HSE06 gives these bands a gap of 0.74 eV.", "The bands have a gap of 0.35 eV, against a gap of 0.56 eV without spin–orbit coupling.", "Within 0.3 eV of their bottom, the conduction bands have minima at Γ (one valley).", "A null Seebeck coefficient at one doping is where the Fermi level would lie over 0.5 eV beyond the gap, which wasn't calculated.", "The highest power factor is sought among the dopings of 10¹⁷ to 10²¹ per cm³ that give the coefficient the carriers' own sign, and leave the Fermi level within 0.5 eV of the gap. At 300, 600 and 900 K it is still rising at one of those limits. At 300 and 600 K its coefficient is under 100 μV/K in size, so the carriers' own conduction of heat would leave a poor thermoelectric."]}, "run_times": {"this_property": ["r²SCAN single point, 2 runs (8 atoms): 5 s (32 k-points) and 15 s (147 k-points) on 4 vCPUs (AMD EPYC).", "r²SCAN single point with band energies, 2 runs (8 atoms, 5×5×5 k-mesh): 15 s (bands at 3 k-points) and 24 s (bands at 61 k-points) on 4 vCPUs (AMD EPYC).", "r²SCAN+SOC single point with band energies, 4 runs (8 atoms, 75 k-points): from 16 s (bands at 20 k-points) to 35 s (bands at 66 k-points) on 16 vCPUs (AMD EPYC), summing to 99 s.", "BoltzTraP2, band interpolation and Boltzmann transport (8 atoms, 8 bands, 134 irreducible k-points): 7 s on 4 vCPUs (AMD EPYC).", "BoltzTraP2, band interpolation and search for valleys (8 atoms, 8 bands, 134 irreducible k-points): 7 s on 4 vCPUs (AMD EPYC).", "Together these used 31 vCPU-minutes."]}}